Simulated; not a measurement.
{"material": "amorphous C₄₅Si₃₉H₁₆ at 2.617 g/cm³", "family": "covalent amorphous films", "design": {"base": "C", "second": "Si", "second_percent": 39, "third": "H", "third_percent": 16, "fourth": null, "fourth_percent": 0, "packing": 105}, "nominal_atomic_percent": {"C": 45.0, "H": 16.0, "Si": 39.0}, "method": "One cell of this glass, which learned potentials quenched from the melt and DFT then relaxed. One cell's values scatter about the glass's. Springs hindered gas molecules from forming while it was hot, and where there is Si they also hinder any O from bonding to C or H. The density is an input. So fast a quench leaves far more dangling bonds than a real film has, and the composition may really crystallise or unmix. VASP then calculated the cells in r²SCAN+rVV10 at one k-point, without spin. A cell counts as relaxed if no force is over 0.15 eV/Å. A learned potential proposes how the ions follow a strain or a field, and directions in which it slides are pinned. That can leave one cell's modulus a fifth too high. The moduli are Voigt's averages, an upper bound. Neighbours are counted within 0.4 Å of the sum of their covalent radii but not across four-membered rings, and their means are over the atoms other than hydrogen. The mean bond length averages each kind of bond's median, and leaves out bonds to hydrogen. The formation energy is from the elements' crystals and molecules, whose runs had their own cutoff and k-meshes, with no correction. The electrons' responses are plain r²SCAN's. The spectrum is of independent electrons on a finer mesh, with the empty bands raised by HSE06's shift. The index is at 633 nm, from ε∞ in a finite field, with that spectrum's dispersion. A defect's absorption can pull a cell's index below √ε∞.", "check_against_measurements": {"summary": "Against measurements on deposited films, at their measured densities, this method's mean error, and its root-mean-square error in a change, were: Young's modulus 15% high and 31% (9 cases, and 4 with no value); index 31% high and 76% (10 cases, and 7 with no value); dielectric constant κ 4% low and 23% (13 cases, and 1 with no value). Over amorphous materials of all sorts, they were 1% high and 2% for 50 bond lengths, and 1% high and 13% for 53 coordination numbers. The index did no better than predicting no change. No formation energy or thermal conductivity was compared.", "properties": {"Young's modulus": {"bar": "missed, with an error in a change of 31%, against a bar of 22% and 143% for predicting no change", "least_change_taken_as_resolved": "37%"}, "dielectric constant κ": {"bar": "missed, with an error in a change of 23%, against a bar of 15% and 40% for predicting no change", "least_change_taken_as_resolved": "27%"}, "mean bond length": {"bar": "missed, with an error in a change of 2.7% among films, against a bar of 2% and 22% for predicting no change", "least_change_taken_as_resolved": "4%"}, "mean coordination number": {"bar": "missed, with an error in a change of 13% (15% among films), against a bar of 10% and 69% for predicting no change", "least_change_taken_as_resolved": "17%"}}, "failed": {"refractive index": "an error in a change of 76%, against a bar of 3.5% and 18% for predicting no change"}}, "atoms_in_the_cell": {"C": 51, "H": 18, "Si": 44}, "density_g_per_cm3": 2.617, "youngs_modulus_gpa": 259.073, "mean_coordination": 4.0, "mean_bond_length_angstrom": 1.907, "formation_energy_ev_per_atom": 0.068, "pressure_gpa": -5.993, "bulk_modulus_gpa": 130.227, "shear_modulus_gpa": 110.863, "failures": [], "structure_from_the_learned_potential": {"cubic_cell_side_angstrom": 10.58, "positions_angstrom": {"C": [[6.551, 2.289, 8.345], [2.777, 8.802, 7.099], [8.784, 10.488, 8.331], [5.821, 9.989, 6.88], [0.986, 6.523, 9.872], [7.935, 3.315, 0.611], [3.462, 0.489, 5.009], [0.076, 7.731, 4.367], [9.174, 5.298, 8.509], [4.045, 5.343, 1.202], [1.3, 2.848, 4.522], [9.739, 5.215, 5.367], [1.084, 3.561, 7.788], [3.656, 3.533, 6.103], [1.713, 7.826, 1.692], [9.332, 5.971, 2.091], [3.271, 8.365, 4.08], [6.12, 2.024, 5.348], [9.624, 3.127, 2.974], [7.322, 7.433, 4.905], [7.037, 4.606, 3.539], [9.85, 0.594, 0.626], [1.032, 10.496, 3.396], [6.017, 7.72, 0.58], [3.772, 7.92, 9.893], [6.396, 10.147, 10.082], [8.53, 10.007, 5.693], [6.797, 0.373, 0.881], [4.073, 10.304, 1.577], [2.02, 5.983, 5.958], [6.85, 7.889, 1.814], [4.155, 4.083, 7.532], [7.347, 7.716, 8.002], [9.065, 2.617, 6.369], [8.983, 1.681, 2.88], [5.987, 9.778, 3.805], [1.563, 5.209, 3.11], [10.358, 7.934, 7.393], [4.747, 7.055, 6.653], [8.887, 9.275, 2.687], [9.014, 8.14, 10.31], [4.291, 4.387, 4.93], [3.552, 1.296, 7.663], [4.726, 2.557, 2.544], [1.983, 2.909, 1.213], [4.801, 2.615, 10.427], [4.111, 7.227, 3.41], [6.175, 5.26, 9.516], [0.765, 0.493, 6.688], [1.056, 9.542, 9.491], [6.925, 4.846, 6.577]], "H": [[1.554, 5.881, 9.207], [2.884, 6.293, 8.232], [8.287, 1.556, 3.715], [0.731, 7.351, 1.589], [9.239, 4.709, 9.429], [0.042, 1.307, 0.313], [4.864, 5.35, 1.942], [4.225, 6.368, 4.097], [1.46, 3.351, 0.354], [1.98, 1.828, 1.064], [10.035, 5.704, 1.29], [0.798, 5.904, 0.168], [0.996, 3.619, 8.883], [3.931, 2.065, 3.125], [3.014, 10.444, 1.328], [8.804, 3.569, 10.566], [1.608, 10.456, 9.755], [6.447, 5.416, 3.071]], "Si": [[9.486, 0.756, 6.742], [8.708, 8.899, 7.299], [6.661, 0.077, 5.332], [4.643, 2.528, 8.562], [5.149, 1.27, 1.201], [6.86, 0.389, 8.469], [2.468, 4.686, 7.227], [2.409, 4.523, 4.685], [7.197, 8.373, 9.795], [5.122, 5.243, 6.452], [7.772, 5.574, 5.088], [6.039, 7.836, 3.511], [10.056, 0.155, 2.498], [1.623, 0.918, 4.763], [3.682, 7.564, 8.145], [0.989, 3.413, 2.725], [6.262, 8.103, 6.57], [9.985, 6.969, 9.033], [7.108, 9.724, 2.295], [7.164, 2.94, 6.67], [10.011, 3.321, 4.804], [7.347, 5.781, 8.217], [3.802, 3.499, 1.149], [1.799, 1.812, 7.391], [8.682, 7.715, 1.579], [1.49, 8.731, 3.39], [9.901, 4.157, 7.173], [0.281, 6.776, 5.951], [8.359, 4.305, 2.232], [8.289, 1.521, 1.102], [3.914, 10.248, 6.787], [3.164, 7.581, 5.744], [8.925, 8.662, 4.432], [6.471, 3.5, 9.98], [4.86, 9.131, 0.23], [9.788, 9.887, 9.897], [1.936, 8.065, 10.405], [10.53, 6.058, 3.558], [4.278, 1.865, 5.87], [5.029, 6.318, 10.5], [1.109, 9.344, 7.613], [5.652, 3.355, 3.97], [2.848, 6.375, 2.22], [4.141, 10.003, 3.59]]}}, "structure_relaxed_by_dft": {"cubic_cell_side_angstrom": 10.58, "positions_angstrom": {"C": [[6.565, 2.284, 8.344], [2.771, 8.796, 7.096], [8.785, 10.486, 8.338], [5.817, 9.981, 6.887], [0.994, 6.541, 9.857], [7.936, 3.307, 0.619], [3.468, 0.482, 5.006], [0.082, 7.744, 4.359], [9.184, 5.301, 8.501], [4.021, 5.328, 1.188], [1.306, 2.849, 4.522], [9.74, 5.226, 5.365], [1.086, 3.562, 7.781], [3.629, 3.547, 6.079], [1.707, 7.833, 1.688], [9.344, 5.967, 2.086], [3.272, 8.363, 4.074], [6.112, 2.028, 5.356], [9.619, 3.138, 2.968], [7.318, 7.441, 4.923], [7.044, 4.612, 3.543], [9.855, 0.595, 0.645], [1.043, 10.502, 3.395], [5.998, 7.715, 0.6], [3.77, 7.919, 9.897], [6.384, 10.149, 10.077], [8.514, 10.01, 5.693], [6.797, 0.357, 0.88], [4.054, 10.311, 1.572], [2.018, 5.992, 5.96], [6.86, 7.866, 1.823], [4.158, 4.071, 7.527], [7.342, 7.71, 8.011], [9.061, 2.619, 6.355], [8.968, 1.683, 2.914], [5.979, 9.774, 3.796], [1.555, 5.212, 3.104], [10.348, 7.943, 7.389], [4.742, 7.051, 6.659], [8.896, 9.273, 2.683], [9.009, 8.14, 10.31], [4.304, 4.396, 4.92], [3.56, 1.301, 7.653], [4.747, 2.553, 2.545], [1.991, 2.892, 1.213], [4.803, 2.602, 10.428], [4.105, 7.218, 3.403], [6.191, 5.25, 9.534], [0.764, 0.493, 6.7], [1.059, 9.555, 9.488], [6.928, 4.856, 6.584]], "H": [[1.555, 5.931, 9.154], [2.915, 6.268, 8.263], [8.27, 1.569, 3.753], [0.724, 7.354, 1.581], [9.273, 4.712, 9.425], [0.049, 1.304, 0.317], [4.827, 5.338, 1.95], [4.215, 6.358, 4.095], [1.474, 3.341, 0.348], [1.983, 1.805, 1.07], [10.079, 5.683, 1.315], [0.823, 5.886, 0.137], [0.983, 3.651, 8.876], [3.965, 2.058, 3.146], [2.998, 10.465, 1.307], [8.803, 3.578, 10.573], [1.61, 10.474, 9.756], [6.438, 5.406, 3.062]], "Si": [[9.481, 0.757, 6.745], [8.699, 8.904, 7.306], [6.646, 0.075, 5.332], [4.658, 2.524, 8.563], [5.155, 1.264, 1.201], [6.848, 0.38, 8.46], [2.477, 4.7, 7.235], [2.395, 4.534, 4.684], [7.186, 8.369, 9.801], [5.131, 5.241, 6.453], [7.766, 5.578, 5.092], [6.044, 7.832, 3.516], [10.054, 0.165, 2.523], [1.632, 0.922, 4.762], [3.684, 7.569, 8.147], [0.986, 3.409, 2.715], [6.257, 8.094, 6.583], [9.979, 6.977, 9.034], [7.115, 9.709, 2.287], [7.158, 2.953, 6.67], [10.023, 3.319, 4.801], [7.356, 5.778, 8.229], [3.808, 3.482, 1.153], [1.789, 1.81, 7.408], [8.69, 7.706, 1.573], [1.491, 8.729, 3.387], [9.909, 4.161, 7.169], [0.292, 6.793, 5.95], [8.36, 4.316, 2.229], [8.284, 1.515, 1.109], [3.912, 10.237, 6.777], [3.166, 7.58, 5.736], [8.919, 8.662, 4.425], [6.481, 3.486, 9.984], [4.847, 9.143, 0.23], [9.792, 9.889, 9.906], [1.937, 8.081, 10.406], [10.527, 6.065, 3.564], [4.263, 1.879, 5.866], [5.037, 6.305, 10.507], [1.11, 9.355, 7.614], [5.662, 3.359, 3.973], [2.839, 6.369, 2.211], [4.131, 10.008, 3.566]]}}, "run_times": ["melt and quenches on learned NEPs in LAMMPS, and an anneal on PET-MAD-S 1.6, 6 runs (112 to 113 atoms): 2,830 to 5,037 s each on 4 vCPUs (AMD EPYC, Intel Xeon).", "r²SCAN+rVV10 relaxation in VASP, 6 runs (112 to 113 atoms): 244 to 944 s each on 16 vCPUs (AMD EPYC, Intel Xeon).", "r²SCAN response to a field in VASP, with no result, 3 runs: 69 to 84 s each on 16 vCPUs (AMD EPYC).", "r²SCAN+rVV10 elastic constants in VASP, 6 runs (112 to 113 atoms): 791 to 1,185 s each on 16 vCPUs (AMD EPYC, Intel Xeon).", "HSE06 levels in VASP, 4 runs (112 to 113 atoms): 60 to 786 s each on 16 vCPUs (AMD EPYC, Intel Xeon).", "r²SCAN optical spectrum in VASP, 4 runs (112 to 113 atoms): 444 to 725 s each on 16 vCPUs (AMD EPYC).", "r²SCAN response to a field in VASP (112 atoms): 1,144 s on 16 vCPUs (AMD EPYC).", "r²SCAN+rVV10 force constants in VASP (112 atoms): 801 s on 16 vCPUs (AMD EPYC)."]}